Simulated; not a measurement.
{"formula": "Sc2Ni3B6", "space_group": "Cmmm", "property": "Bader charges", "method": {"name": "r²SCAN, with Bader's analysis of the density", "program": "our DFT code", "known_error": "In our tests on over 100 crystals, our DFT code's and VASP's mean charges of an element differed by 0.01 e in the median, and by about 0.3 e at most, in perchlorates, where our DFT code's match a calculation with all the electrons."}, "notes": ["Sites are numbered by element in the order of the structure's list, and are given only where an element's atoms differ by 0.05 e or more.", "A Bader charge is not an oxidation state: in a salt it's usually smaller, and in an alloy it also counts how the atoms share the space.", "Our own script averages the atoms' charges, and gives any maximum of the density on a bond between two like atoms of a non-metal or metalloid to those atoms.", "Electrons between the atoms, as in an electride, count as an atom's unless the density has a maximum there."], "values": {"mean_charges_e": {"Sc": 1.73, "Ni": -0.16, "B": -0.5}, "charges_of_unlike_sites_e": {"B1": -0.46, "B2": -0.51}, "mean_basin_volumes_Å3": {"Sc": 9.6, "Ni": 11.1, "B": 8.8}}, "structure": {"cell": {"a": 7.477, "b": 8.464, "c": 3.331}, "sites": [["Sc", "4i", 0, 0.222, 0], ["Ni", "2c", 0.5, 0, 0.5], ["Ni", "4g", 0.2734, 0, 0], ["B", "4h", 0.1117, 0, 0.5], ["B", "8q", 0.2317, 0.3482, 0.5]], "relaxed_in": "r²SCAN", "starting_structure": "a calculated one, made by putting other elements into a structure from the Materials Project or the Crystallography Open Database and relaxing it with the learned potential PET-OMat"}, "ground_state": {"method": "r²SCAN", "program": "our DFT code", "energy_above_hull_meV_per_atom": 10, "magnetic_order": "none"}, "run_times": {"this_property": ["Our DFT code, r²SCAN single point with Bader charges (11 atoms, 882 k-points): 33 s on 4 vCPUs (AMD EPYC)."]}}